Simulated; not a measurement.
{"formula": "Mg2ScNb3N6", "space_group": "C2/m", "property": "plasma frequency and Fermi velocity", "method": {"name": "r²SCAN", "program": "The DFT code and BoltzTraP2 26.3.1", "known_error": "In our tests on 28 metals, its plasma frequencies missed the measured ones by 13% in the median and were mostly too high, most of all in the magnets Fe and FeSn, at 1.7 and 2.6 times the measured."}, "notes": ["BoltzTraP2 interpolated the bands from 1241 irreducible k-points. The sums over the Fermi surface are at 300 K, without spin–orbit coupling. The plasma frequency is Drude's, unscreened. All electrons are taken to have one mean free path λ, which isn't calculated. Correlations that make electrons heavier are left out."], "structure": {"cell": {"a": 5.325, "b": 9.212, "c": 5.469, "beta": 108.73}, "sites": [["Mg", "4g", 0, 0.3345, 0], ["Sc", "2a", 0, 0, 0], ["Nb", "2d", 0, 0.5, 0.5], ["Nb", "4h", 0, 0.1755, 0.5], ["N", "4i", 0.2495, 0, 0.7399], ["N", "8j", 0.25, 0.3312, 0.7495]], "relaxed_in": "r²SCAN", "starting_structure": "a calculated one from the Alexandria database"}, "values": {"plasma_frequency_eV": 4.41, "rms_fermi_velocity_1e5_m_per_s": 4.71, "resistivity_times_mean_free_path_1e-16_ohm_m2": 12.6, "lowest_plasma_frequency_eV": 2.98, "highest_plasma_frequency_eV": 5.35, "resistivity_times_mean_free_path_along_best_axis_1e-16_ohm_m2": 8.98, "resistivity_times_mean_free_path_along_worst_axis_1e-16_ohm_m2": 24.6}, "ground_state": {"method": "r²SCAN", "program": "dft", "energy_above_hull_meV_per_atom": 95, "magnetic_order": "none"}, "notes_on_the_results": {"notes": ["The plasma frequency is 5.35 eV at 8° from a, 4.57 along b and 2.98 at 8° from the normal to the ab plane, with a root mean square of 4.41. On their own k-mesh, these sums have 0.36 states per eV and atom at the Fermi level.", "The resistivity times λ is 8.98 × 10⁻¹⁶ Ω m² at 8° from a, 11.7 along b and 24.6 at 8° from the normal to the ab plane, with a harmonic mean of 12.6."]}, "run_times": {"this_property": ["r²SCAN single point with band energies, 5 runs (12 atoms, 360 k-points): from 9 s (bands at 165 k-points) to 20 s (bands at 1,241 k-points) on 16 vCPUs, summing to 67 s.", "BoltzTraP2, band interpolation and Boltzmann transport, 3 runs (12 atoms, 4 bands): from 3 s (165 irreducible k-points) to 8 s (1,241 irreducible k-points) on 4 vCPUs (AMD EPYC), summing to 15 s.", "Together these used 19 vCPU-minutes."]}}